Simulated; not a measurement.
{"formula": "Sr2CaSnH2", "space_group": "Cmcm", "property": "Bader charges", "method": {"name": "r²SCAN+rVV10, with Bader's analysis of the density", "program": "our DFT code", "known_error": "In our tests on over 100 crystals, our DFT code's and VASP's mean charges of an element differed by 0.01 e in the median, and by about 0.3 e at most, in perchlorates, where our DFT code's match a calculation with all the electrons."}, "notes": ["A Bader charge is not an oxidation state: in a salt it's usually smaller, and in an alloy it also counts how the atoms share the space.", "Our own script averages the atoms' charges, and gives any maximum of the density on a bond between two like atoms of a non-metal or metalloid to those atoms.", "The values leave out spin–orbit coupling."], "caution": "The crystal's structure or ground state is in some doubt; see the notes after the results.", "values": {"mean_charges_e": {"Sr": 1.34, "Ca": 1.4, "Sn": -2.49, "H": -0.79}, "mean_basin_volumes_Å3": {"Sr": 22.3, "Ca": 15.8, "Sn": 65.8, "H": 12.1}}, "structure": {"cell": {"a": 9.427, "b": 11.817, "c": 5.4}, "sites": [["Sr", "8g", 0.2031, 0.1164, 0.25], ["Ca", "4c", 0, 0.3987, 0.25], ["Sn", "4c", 0, 0.7991, 0.25], ["H", "8e", 0.356, 0, 0]], "relaxed_in": "r²SCAN+rVV10", "starting_structure": "a calculated one from the Open Quantum Materials Database"}, "ground_state": {"method": "r²SCAN+rVV10", "program": "our DFT code", "energy_above_hull_meV_per_atom": 18, "magnetic_order": "none"}, "notes_on_the_results": {"notes": ["The remaining notes are on the crystal's structure and ground state.", "At its size, the gap in r²SCAN+rVV10 is typically 20 to 40% too narrow, by our tests, and can be under half the real one."]}, "run_times": {"this_property": ["Our DFT code, r²SCAN+rVV10 single point with Bader charges (12 atoms, 128 k-points): 19 s on 4 vCPUs (Intel Xeon)."]}}